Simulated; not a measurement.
{"formula": "Pd5Pt5Au2", "space_group": "P-1", "property": "orbital make-up of the electronic states", "method": {"name": "r²SCAN, with Löwdin's projections of the states", "program": "our DFT code", "known_error": "In our tests on 61 crystals, our DFT code and VASP agreed within 0.05 eV on a centre and 1 point on a share nine times in ten, but another choice of orbitals often changes a share by 10 to 60% of itself, and typically moves a centre by 0.1 eV, or by 0.3 for an early metal's d and 0.7 for a metal's p."}, "notes": ["Our DFT code projects the states on free atoms' orbitals, made orthogonal by Löwdin's method, and our own script averages over energy, so counts and shares are approximate.", "A shell's centre is the mean energy of the middle 80% of its filled states, over all its element's atoms, and its marks are the means around their 10% and 90% points. Its count includes its share of the bonds, so a formally empty shell has one too.", "Energies are from the Fermi level, and states are counted down to −12 eV. A shell may have gaps between its marks, so its centre is a mean and needn't be a level. Weight in a distant band can pull a mark far out, and the centre too.", "Densities of states are of both spins, and are converged to about 5%, except beside narrow peaks and in dips. Those at the Fermi level are averaged over about 0.1 eV, so beside a steep edge they take in its tail.", "The rest of the states lies in shells that aren't named, such as most elements' outer s, or in no orbital, as between the atoms. Most metals' empty p shells aren't projected on, so their neighbours' counts and shares take in part of that weight.", "These states are calculated without spin–orbit coupling, which would split Au 5d and Pt 5d."], "caution": "The crystal's structure or ground state is in some doubt; see the notes after the results.", "values": {"filled_shells": {"Pd 4d": {"electrons_per_atom": 9.3, "centre_eV": -2.58, "lower_mark_eV": -5.1, "upper_mark_eV": -0.5}, "Pt 5d": {"electrons_per_atom": 9.0, "centre_eV": -2.92, "lower_mark_eV": -5.5, "upper_mark_eV": -0.5}, "Au 5d": {"electrons_per_atom": 9.7, "centre_eV": -4.27, "lower_mark_eV": -5.9, "upper_mark_eV": -1.3}}, "states_at_the_fermi_level_per_eV_per_atom": 1.36, "mean_states_per_eV_per_atom_in_ranges_from_the_fermi_level": {"−1.5 to 0 eV": 1.56, "−0.3 to 0 eV": 1.71, "0 to 0.3 eV": 1.02, "0 to 1.5 eV": 0.45}, "shares_at_the_fermi_level_percent": {"Pt 5d": 49, "Pd 4d": 41, "Au 5d": 5, "the rest": 5}, "states_at_the_fermi_level_per_eV_per_atom_of_its_element": {"Pd 4d": 1.33, "Pt 5d": 1.61, "Au 5d": 0.42}}, "structure": {"cell": {"a": 4.853, "b": 4.847, "c": 9.247, "alpha": 94.29, "beta": 95.5, "gamma": 119.92}, "sites": [["Pd", "1a", 0, 0, 0], ["Pd", "2i", 0.1614, 0.8293, 0.5006], ["Pd", "2i", 0.2518, 0.2512, 0.7493], ["Pt", "1h", 0.5, 0.5, 0.5], ["Pt", "2i", 0.0862, 0.4182, 0.2504], ["Pt", "2i", 0.3279, 0.6616, 0.0004], ["Au", "2i", 0.4175, 0.0839, 0.2511]], "relaxed_in": "r²SCAN", "starting_structure": "a calculated one from the Alexandria database"}, "ground_state": {"method": "r²SCAN", "program": "our DFT code", "energy_above_hull_meV_per_atom": 55, "magnetic_order": "ferromagnetic", "kind_of_order_is_decided_in_this_method": false}, "notes_on_the_results": {"notes": ["Within 1.5 eV of the Fermi level the density of states, per eV and atom and averaged over about 0.1 eV, is highest (1.92) at −0.35 eV. Within 1.5 eV of the Fermi level it is lowest (0.25) at +1.30 eV.", "The remaining notes are on the crystal's structure and ground state.", "The magnetic order is undecided, since the lowest states are too close to rank with confidence. DFT often gives a metal weak moments that the real one lacks, so this one's may not be real.", "The moments vanish in a run with spin–orbit coupling, so the magnetic order that is given may exist only without it."]}, "run_times": {"this_property": ["Our DFT code, r²SCAN single point with density of states (12 atoms, 324 k-points, 2,048-point k-mesh for the density of states, spin-polarised): 2.9 min on 16 vCPUs (AMD EPYC)."]}}